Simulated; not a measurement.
{"title": "On fluorinated α-Al₂O₃(0001), with 15.3 F per nm², SiHCl(CH₃)₂ hands one H to one Al atom, and leaves with one of the surface's halogen atoms", "sort": "barrier of a ligand exchange", "process": "A model of a step in thermal atomic layer etching. Materials and reagents are varied systematically, so this pair needn't be a known or workable etch.", "equation": "F* + SiHCl(CH₃)₂ → H* + SiFCl(CH₃)₂", "notation": "A star marks what is bound to the surface. Each gas is the one written molecule, though some would condense or form dimers, as those of Al and Ga do strongly.", "surface": "fluorinated α-Al₂O₃(0001), with 15.3 F per nm². The reacting atom is one of the top Al atoms, chosen for its bonds to F. It starts with 3 O and 3 F as neighbours, of which no F is terminal. Only paths that hand the ligand to that atom were searched.", "series": [{"series": "On fluorides and fluorinated surfaces, SiHCl(CH₃)₂ hands one H to a metal atom, and leaves with one of the surface's halogen atoms", "what_changes": "the surface", "here": "fluorinated α-Al₂O₃(0001), with 15.3 F per nm²"}, {"series": "On surfaces of Al₂O₃ that end in a halide, SiHCl(CH₃)₂ hands one H to a metal atom, and leaves with one of the surface's halogen atoms", "what_changes": "the face or the site", "here": "fluorinated α-Al₂O₃(0001), with 15.3 F per nm²"}, {"series": "On fluorinated α-Al₂O₃(0001), with 15.3 F per nm², a reagent hands one H to one Al atom, and leaves with one of the surface's halogen atoms", "what_changes": "the reagent", "here": "SiHCl(CH₃)₂"}], "method": {"slab": "The slab was cut from the bulk crystal, with 4 Al–O₃–Al layers, of which the lowest is held. Each outer Al and its three O were replaced by three F. Its back has the same ending, which is held too. For this record DFT relaxed all but the 28 held atoms of the slab's 126 (Al₄₂O₄₂F₄₂), in a periodic cell of 12.58 by 12.58 Å at 120° (1.37 nm²) that is 25 Å high.", "dft": "Plane-wave PAW DFT, with a cutoff of 570 eV (around which the plane waves fade out), the Γ point alone, Gaussian smearing of 0.02 eV and a dipole correction. Each gas is one molecule in a box, at the same cutoff. Structures were converged on r²SCAN+rVV10's own forces, to 0.03 eV/Å unless a doubt says otherwise, by our optimiser, in which a learned potential only chooses the next point. Each energy is then a single point with a search for lower electronic states, magnetic ones included. The values in HSE06-D3(BJ), rev-vdW-DF2, RPBE and ωB97M-V are such single points on r²SCAN+rVV10's structures, and not those methods' own minima or saddles. RPBE has no dispersion term, so can put a state that dispersion binds, as it does a large adsorbed molecule, far too high.", "search": "Paths were searched with the potential PET-MAD (PET-MAD-S 1.6, learned from r²SCAN without spin), with D3(BJ) added. From 16 choices of reacting atoms it relaxed 219 poses with the bonds half made, tried to climb from 32 of them to saddles, and drove the bonds from 20 other starts, and found 23 paths, repeats included. The choices were of these sorts: Si goes to a bridging F of the same Al atom; Si goes to a bridging F that isn't bonded to that Al atom. 5 of the lowest paths were then tried in DFT. The record gives one that runs downhill from the gas if there is one, and otherwise the lowest, preferring those without side reactions. Each saddle has a negative curvature in DFT, and was followed down on both sides. A lower path, or another reaction altogether, may exist. Any barrier between the gas and the path's start wasn't searched for in DFT. Where a path's products lie above its saddle, it was ranked mostly by their energy in the potential. The potential also searched for deeper bound states, from about 30 starts in which the ligand had already passed. By the potential, none was deep enough for its rise to the products to exceed the path's largest.", "zero_point_terms": "They are harmonic, from the vibrations of 17 atoms at and around the reacting bonds, with all the others held. None is given for a value whose free molecule isn't wholly among those atoms.", "warnings": "The optimiser's points go through the program's interface for dynamics, which can warn of a trajectory's energy whenever the search jumps to an unrelated structure. A real change of electronic state at a given structure shows against its single point, and is then listed as a doubt."}, "known_errors": ["This sort missed our check against the temperatures at which chlorosilanes begin to exchange Cl for F on fluoride powders, which tests only an order. Over 14 cases, the path's highest point over the free reagent in r²SCAN+rVV10 put 16 of 22 like pairs (73%) in the measured order, where the mark was 75% and chance gives 50%. No other reagent or sort of surface was tested. Si(CH₃)₄, which doesn't react, lay above SiCl₄ on 5 of the 5 fluorides that have both values, where the mark was 5 of 6. No single step's measured barrier was found.", "A search with twice the effort and another seed led DFT to a highest saddle or a product over 0.1 eV lower in 8 of 28 repeated cases (by up to 1.19 eV), and to another sort of outcome in 3. On bare oxides alone, it found a lower one in 4 of 7. A finer k-mesh changed 14 cases' energies by 0.003 eV on average (0.4% of their mean size), and by at most 0.01.", "Molecules and crystals passed our check of the changes between like cases, against measured or tabulated enthalpies, which include the vibrations that these energies lack. r²SCAN+rVV10's mean errors, with their shares of the enthalpies' mean size, were 0.17 eV (5%) for 19 sublimations of halides, 0.10 eV (9%) for 13 gaseous dimers and adducts, 0.31 eV (33%) for 9 gas reactions that each exchange two to four F for Cl (half of it from InF₃ alone) and 0.33 eV (35%) for 4 reactions that form gaseous acetylacetonates. In the first two groups its values mostly lie above the enthalpies. On r²SCAN+rVV10's structures the four shares were 4, 8, 50 and 52% in HSE06-D3(BJ); 11, 10, 39 and 46% in rev-vdW-DF2; 43, 42, 41 and 53% in RPBE; 4, 5, 35 and 24% in ωB97M-V.", "Energies are electronic ones, extrapolated to no smearing, with no zero-point, thermal or entropy terms and no spin–orbit coupling. They hold for this slab and coverage, and the slab's size wasn't varied for this case."], "doubts": ["Its metal atoms are sixfold, under a closed layer of bridging F, so it's probably far less reactive than a rough fluorinated surface."], "reacting_bonds": {"site_and_mechanism": "Si goes to a bridging F of the same Al atom", "bonds_to_form": ["H128–Al104", "Si127–F113"], "bonds_to_break": ["Si127–H128"], "bonds_free_to_break_or_stay": ["F113–Al95", "F113–Al104"]}, "outcome": "One saddle was found on the path.", "values": [{"quantity": "barrier", "definition": "The energy of the saddle less that of the adsorbed complex. The path itself starts 0.08 eV above the latter, and no barrier between those two was calculated.", "eV": {"r²SCAN+rVV10": 3.0, "HSE06-D3(BJ)": 2.97, "rev-vdW-DF2": 2.97, "RPBE": 3.53, "ωB97M-V": 2.93}, "agreement": "The slab's 4 methods with dispersion span 0.07 eV, or 2% of r²SCAN+rVV10's value.", "zero_point_term_to_add_eV": {"r²SCAN+rVV10": -0.02}}, {"quantity": "saddle's energy from the gas", "definition": "The energy of the saddle less that of the reactants apart. It's negative where the saddle lies below the gas's level.", "eV": {"r²SCAN+rVV10": 2.71, "HSE06-D3(BJ)": 2.58, "rev-vdW-DF2": 2.72, "RPBE": 3.7, "ωB97M-V": 2.61}, "agreement": "The slab's 4 methods with dispersion agree on the sign, and span 0.14 eV, or 5% of r²SCAN+rVV10's value. RPBE, without dispersion, has the same sign as r²SCAN+rVV10."}, {"quantity": "reverse barrier", "definition": "The energy of the saddle less that of the path's end.", "eV": {"r²SCAN+rVV10": 2.32, "HSE06-D3(BJ)": 2.37, "rev-vdW-DF2": 2.4, "RPBE": 3.09, "ωB97M-V": 2.27}, "agreement": "The slab's 4 methods with dispersion span 0.13 eV, or 6% of r²SCAN+rVV10's value.", "zero_point_term_to_add_eV": {"r²SCAN+rVV10": -0.03}}, {"quantity": "largest rise", "definition": "Each method's own largest rise from one state to a later one, between the reactants and the products, among the states that it calculated. In r²SCAN+rVV10 it's from the adsorbed complex to the saddle.", "eV": {"r²SCAN+rVV10": 3.0, "HSE06-D3(BJ)": 2.97, "rev-vdW-DF2": 2.97, "RPBE": 3.7, "ωB97M-V": 2.93}, "agreement": "The slab's 4 methods with dispersion span 0.07 eV, or 2% of r²SCAN+rVV10's value.", "zero_point_term_to_add_eV": {"r²SCAN+rVV10": -0.02}}, {"quantity": "adsorption energy", "definition": "The energy of the adsorbed complex less that of the reactants apart. It's negative where the gas binds, before it reacts. Only places near the reacting sites were searched.", "eV": {"r²SCAN+rVV10": -0.29, "HSE06-D3(BJ)": -0.38, "rev-vdW-DF2": -0.25, "RPBE": 0.17, "ωB97M-V": -0.32}, "agreement": "The slab's 4 methods with dispersion agree on the sign, and span 0.13 eV, or 45% of r²SCAN+rVV10's value. RPBE, without dispersion, has the opposite sign to r²SCAN+rVV10."}, {"quantity": "reaction energy", "definition": "The energy of the products apart less that of the reactants apart. It's negative where the step releases energy. The surface after was relaxed from this path's end, and may not be in its lowest form.", "eV": {"r²SCAN+rVV10": 0.74, "HSE06-D3(BJ)": 0.65, "rev-vdW-DF2": 0.62, "RPBE": 0.46, "ωB97M-V": 0.72}, "agreement": "The slab's 4 methods with dispersion agree on the sign, and span 0.12 eV, or 16% of r²SCAN+rVV10's value. RPBE, without dispersion, has the same sign as r²SCAN+rVV10."}, {"quantity": "reaction energy before anything leaves", "definition": "The energy of the path's end less that of the reactants apart.", "eV": {"r²SCAN+rVV10": 0.39, "HSE06-D3(BJ)": 0.22, "rev-vdW-DF2": 0.32, "RPBE": 0.61, "ωB97M-V": 0.34}, "agreement": "The slab's 4 methods with dispersion agree on the sign, and span 0.17 eV, or 44% of r²SCAN+rVV10's value. RPBE, without dispersion, has the same sign as r²SCAN+rVV10."}, {"quantity": "desorption energy of what leaves", "definition": "The energy of the products apart less that of the path's end. It includes the surface's relaxation afterwards, and no barrier to it was searched for.", "eV": {"r²SCAN+rVV10": 0.35, "HSE06-D3(BJ)": 0.43, "rev-vdW-DF2": 0.3, "RPBE": -0.15, "ωB97M-V": 0.38}, "agreement": "The slab's 4 methods with dispersion agree on the sign, and span 0.13 eV, or 37% of r²SCAN+rVV10's value. RPBE, without dispersion, has the opposite sign to r²SCAN+rVV10."}], "rate_constants": {"about": "log₁₀ of rates in s⁻¹ over one saddle at one site, by harmonic transition-state theory. Each takes its method's energies, and r²SCAN+rVV10's quantum vibrations of the atoms that the zero-point terms cover, with those under 50 cm⁻¹ raised to that. The spread is that of the methods with dispersion. It isn't the whole error, since tunnelling, other paths, anharmonic motion and the other atoms' entropy are left out. None is given where a barrier is too low for the theory, or from a molecule that the method binds by under 3kT. They haven't been checked against measurements, and aren't rates of growth or etching.", "tables": [{"of": "From the adsorbed complex over the saddle. The molecule can desorb instead, so this doesn't rank gases by how readily they react.", "rates": [{"celsius": 150, "log10_per_second": {"r²SCAN+rVV10": -23.0, "HSE06-D3(BJ)": -22.7, "rev-vdW-DF2": -22.7, "RPBE": null, "ωB97M-V": -22.2}, "spread_in_decades": 0.8}, {"celsius": 250, "log10_per_second": {"r²SCAN+rVV10": -16.2, "HSE06-D3(BJ)": -15.9, "rev-vdW-DF2": -15.9, "RPBE": null, "ωB97M-V": -15.6}, "spread_in_decades": 0.6}, {"celsius": 350, "log10_per_second": {"r²SCAN+rVV10": -11.6, "HSE06-D3(BJ)": -11.3, "rev-vdW-DF2": -11.4, "RPBE": null, "ωB97M-V": -11.0}, "spread_in_decades": 0.6}]}, {"of": "Backwards from the path's end over the saddle. The molecule can desorb instead, so this doesn't rank gases by how readily they react.", "rates": [{"celsius": 150, "log10_per_second": {"r²SCAN+rVV10": -15.1, "HSE06-D3(BJ)": -15.6, "rev-vdW-DF2": -16.0, "RPBE": null, "ωB97M-V": -14.5}, "spread_in_decades": 1.5}, {"celsius": 250, "log10_per_second": {"r²SCAN+rVV10": -9.9, "HSE06-D3(BJ)": -10.3, "rev-vdW-DF2": -10.6, "RPBE": null, "ωB97M-V": -9.4}, "spread_in_decades": 1.2}, {"celsius": 350, "log10_per_second": {"r²SCAN+rVV10": -6.3, "HSE06-D3(BJ)": -6.6, "rev-vdW-DF2": -6.9, "RPBE": null, "ωB97M-V": -5.9}, "spread_in_decades": 1.0}]}]}, "states": {"about": "All of these are r²SCAN+rVV10's, unless a key names another method. An atom's number is its place in the cell, and a bonded neighbour is any atom within about 1.3 times the sum of the covalent radii, which at a saddle can be a mere contact. Energies count from the surface before the step, with any arriving gas far away. An imaginary wavenumber is from DFT's curvature along a direction that the optimiser's model gave, so its size is a lower limit. Stiff vibrations are the harmonic ones above 1300 cm⁻¹, of the atoms around the reacting bonds alone. A slab's gap and edges are those of the whole thin slab at its k-points, surface states and underside included, so they aren't the material's own. Where a molecule has no bound empty level, its LUMO is a state of its box. The dipole is the whole cell's, and is positive where its positive end is on top.", "in_order": [{"state": "the surface before the step", "is": "a minimum", "lengths_Å": {"F113–Al95": 1.85, "F113–Al104": 1.76}, "bonded_neighbours_Å": {"Al95": "F110 1.84, F113 1.85, F119 1.85, O81 1.88, O73 1.88, O88 1.88", "Al104": "F113 1.76, F116 1.76, F120 1.76, O79 1.92, O74 1.92, O73 1.92", "F113": "Al104 1.76, Al95 1.85"}, "bader_charges_e": {"Al95": 2.62, "Al104": 2.62, "F113": -0.89}, "gap_eV": {"r²SCAN+rVV10": 7.71, "HSE06-D3(BJ)": 8.7}, "band_edges_from_the_vacuum_eV": {"r²SCAN+rVV10": {"highest_filled": -9.32, "lowest_empty": -1.61}, "HSE06-D3(BJ)": {"highest_filled": -10.19, "lowest_empty": -1.5}}, "dipole_e_Å": -0.04}, {"state": "the arriving gas", "is": "a molecule of SiC₂H₇Cl", "lengths_Å": {"Si127–H128": 1.48}, "stiff_vibrations_per_cm": [2217], "bonded_neighbours_Å": {"Si127": "H128 1.48, C130 1.86, C134 1.86, Cl129 2.07", "H128": "Si127 1.48"}, "bader_charges_e": {"Si127": 2.92, "H128": -0.7}, "homo_lumo_gap_eV": {"r²SCAN+rVV10": 7.35, "HSE06-D3(BJ)": 7.63}}, {"state": "the adsorbed complex", "is": "a minimum off the path, the lowest that was found with the gas whole, which may lie at another site", "energy_eV": -0.29, "lengths_Å": {"Si127–H128": 1.48, "H136–F118": 2.49, "Cl129–Al99": 3.81}, "stiff_vibrations_per_cm": [2221], "bonded_neighbours_Å": {"Al99": "F106 1.76, F110 1.76, F123 1.76, O89 1.92, O86 1.92, O81 1.93", "F118": "Al103 1.76, Al97 1.85", "Si127": "H128 1.48, C134 1.85, C130 1.86, Cl129 2.08", "H128": "Si127 1.48", "Cl129": "Si127 2.08", "H136": "C134 1.09"}, "bader_charges_e": {"Al99": 2.62, "F118": -0.89, "Si127": 2.92, "H128": -0.69, "Cl129": -0.79, "H136": 0.04, "sum over the atoms from the gas": 0.03}, "gap_eV": {"r²SCAN+rVV10": 6.03, "HSE06-D3(BJ)": 6.76}, "dipole_e_Å": 0.14}, {"state": "the path's start", "is": "a minimum", "energy_eV": -0.21, "lengths_Å": {"H128–Al104": 3.15, "Si127–F113": 3.64, "Si127–H128": 1.48, "F113–Al95": 1.84, "F113–Al104": 1.75}}, {"state": "the saddle", "is": "a saddle", "energy_eV": 2.71, "lengths_Å": {"H128–Al104": 1.56, "Si127–F113": 1.67, "Si127–H128": 1.99, "F113–Al95": 2.22, "F113–Al104": 2.98}, "angles_deg": {"Si127–H128–Al104": 165, "F113–Al104–H128": 36, "H128–Si127–F113": 64, "Al95–F113–Si127": 137, "Al104–F113–Si127": 94}, "imaginary_wavenumber_per_cm": 122, "stiff_vibrations_per_cm": [2093], "bonded_neighbours_Å": {"Al95": "F110 1.81, F119 1.87, F113 2.22, O88 1.84, O81 1.85, O73 1.88", "Al104": "H128 1.56, F120 1.79, F116 1.80, O79 1.91, O73 1.98, O74 2.01", "F113": "Si127 1.67, Al95 2.22", "Si127": "F113 1.67, C134 1.84, C130 1.85, Cl129 2.09", "H128": "Al104 1.56"}, "bader_charges_e": {"Al95": 2.61, "Al104": 2.55, "F113": -0.92, "Si127": 3.02, "H128": -0.71}, "gap_eV": {"r²SCAN+rVV10": 5.85, "HSE06-D3(BJ)": 6.66}, "dipole_e_Å": 0.04}, {"state": "the path's end", "is": "a minimum", "energy_eV": 0.39, "lengths_Å": {"H128–Al104": 1.65, "Si127–F113": 1.6, "Si127–H128": 4.09, "F113–Al95": 4.16, "F113–Al104": 3.04}, "stiff_vibrations_per_cm": [1423, 1759], "bonded_neighbours_Å": {"Al95": "H128 1.75, F110 1.85, F119 1.85, O73 1.87, O88 1.89, O81 1.89", "Al104": "H128 1.65, F120 1.76, F116 1.77, O73 1.92, O74 1.93, O79 1.98", "F113": "Si127 1.60", "Si127": "F113 1.60, C130 1.84, C134 1.84, Cl129 2.06", "H128": "Al104 1.65, Al95 1.75"}, "bader_charges_e": {"Al95": 2.59, "Al104": 2.58, "F113": -0.88, "Si127": 3.07, "H128": -0.78}, "gap_eV": {"r²SCAN+rVV10": 6.15, "HSE06-D3(BJ)": 6.92}, "dipole_e_Å": -0.09, "other_bonds_since_the_reactants": "Al95–H128 formed"}, {"state": "the surface after the step", "is": "a minimum", "lengths_Å": {"H128–Al104": 1.66}, "stiff_vibrations_per_cm": [1372, 1736], "bonded_neighbours_Å": {"Al95": "H128 1.77, F110 1.85, F119 1.85, O73 1.87, O88 1.88, O81 1.89", "Al104": "H128 1.66, F120 1.76, F116 1.77, O73 1.91, O74 1.92, O79 1.96", "H128": "Al104 1.66, Al95 1.77"}, "bader_charges_e": {"Al95": 2.59, "Al104": 2.58, "H128": -0.78}, "gap_eV": {"r²SCAN+rVV10": 7.57, "HSE06-D3(BJ)": 8.42}, "band_edges_from_the_vacuum_eV": {"r²SCAN+rVV10": {"highest_filled": -9.09, "lowest_empty": -1.52}, "HSE06-D3(BJ)": {"highest_filled": -9.82, "lowest_empty": -1.4}}, "dipole_e_Å": 0.0, "other_bonds_since_the_reactants": "Al95–H128 formed"}, {"state": "the leaving gas", "is": "a molecule of SiC₂H₆ClF", "lengths_Å": {"Si127–F113": 1.6}, "bonded_neighbours_Å": {"F113": "Si127 1.60", "Si127": "F113 1.60, C130 1.84, C134 1.84, Cl129 2.06"}, "bader_charges_e": {"F113": -0.87, "Si127": 3.08}, "homo_lumo_gap_eV": {"r²SCAN+rVV10": 7.42, "HSE06-D3(BJ)": 7.71}}]}, "structures": {"about": "Positions in Å of the reacting groups and the atoms that hold them, with the vacuum along +z. The minima and saddles are r²SCAN+rVV10's. The slab is periodic in its plane, so two bonded atoms may be printed a cell apart.", "the path's start": "O73 1.11 0.96 10.24; O74 0.28 -1.44 10.24; O79 -1.39 0.48 10.24; O81 3.87 1.67 10.24; O88 3.10 -1.07 10.24; Al95 2.70 0.52 11.16; Al104 0.00 0.00 11.48; F110 2.56 1.96 12.31; F113 1.52 -0.32 12.30; F116 -1.04 -1.16 12.30; F119 4.01 -0.08 12.30; F120 -0.48 1.47 12.31; Si127 0.77 -0.52 15.86; H128 0.00 -0.32 14.62; Cl129 2.63 -1.25 15.30; C130 1.03 1.10 16.73; H131 1.64 0.97 17.62; H132 1.53 1.82 16.08; H133 0.07 1.53 17.03; C134 -0.05 -1.79 16.93; H135 -1.05 -1.45 17.22; H136 -0.16 -2.73 16.39; H137 0.53 -1.98 17.83", "the saddle": "O73 1.13 0.94 10.37; O74 0.28 -1.42 10.31; O79 -1.41 0.51 10.24; O81 3.88 1.69 10.21; O88 3.10 -1.07 10.30; Al95 2.79 0.53 11.15; Al104 -0.15 0.06 11.61; F110 2.60 1.90 12.32; F113 2.41 -0.76 12.91; F116 -1.31 -1.18 12.22; F119 4.31 0.08 12.13; F120 -0.61 1.66 12.27; Si127 1.83 -0.56 14.46; H128 0.58 -0.08 12.99; Cl129 3.60 -1.16 15.40; C130 1.62 1.19 15.04; H131 1.48 1.15 16.12; H132 2.52 1.76 14.85; H133 0.77 1.69 14.59; C134 0.60 -1.82 15.01; H135 -0.40 -1.67 14.61; H136 0.94 -2.82 14.74; H137 0.56 -1.78 16.10", "the path's end": "O73 1.11 0.97 10.21; O74 0.29 -1.45 10.25; O79 -1.37 0.48 10.24; O81 3.86 1.66 10.24; O88 3.10 -1.08 10.24; Al95 2.67 0.51 11.15; Al104 0.08 0.00 11.51; F110 2.54 1.95 12.31; F113 0.34 -0.16 14.53; F116 -1.00 -1.15 12.31; F119 3.96 -0.11 12.32; F120 -0.46 1.48 12.30; Si127 -0.70 -0.72 15.62; H128 1.54 -0.29 12.22; Cl129 -0.05 0.00 17.42; C130 -2.37 -0.04 15.24; H131 -3.07 -0.28 16.04; H132 -2.33 1.05 15.14; H133 -2.75 -0.45 14.31; C134 -0.59 -2.56 15.61; H135 -0.95 -2.97 14.66; H136 0.43 -2.90 15.77; H137 -1.21 -2.98 16.41"}, "run_times": ["search for a molecule's low forms with the learned potential OrbMol-v2, 2 runs (11 atoms): 16 to 19 s each on 8 vCPUs (AMD EPYC).", "search for the step's paths with the learned potential PET-MAD and D3(BJ) (137 atoms): 2,473 s on 16 vCPUs (Intel Xeon).", "r²SCAN+rVV10 relaxation, with the learned potential PET-MAD choosing the steps, 6 runs (126 to 137 atoms): 31 to 124 s each on 16 vCPUs (AMD EPYC, Intel Xeon).", "r²SCAN+rVV10 single point, with a search for lower electronic states, 9 runs (126 to 137 atoms): 44 to 210 s each on 16 vCPUs (AMD EPYC, AMD EPYC 9755, Intel Xeon).", "r²SCAN+rVV10 relaxation of a molecule in the DFT code, with the learned potential PET-MAD choosing the steps, 3 runs (11 atoms): 21 to 258 s each on 8 vCPUs (AMD EPYC, Intel Xeon).", "r²SCAN+rVV10 single point of a molecule in the DFT code, with a search for lower electronic states, 5 runs (11 atoms): 28 to 280 s each on 8 vCPUs (AMD EPYC, Intel Xeon).", "r²SCAN+rVV10 search for saddles and their ends in the DFT code, with the learned potential PET-MAD choosing the steps (137 atoms): 1,158 s on 16 vCPUs (AMD EPYC).", "rev-vdW-DF2 single point of a molecule in the DFT code, with a search for lower electronic states, 4 runs (11 atoms): 27 to 232 s each on 8 vCPUs (AMD EPYC, Intel Xeon).", "RPBE single point of a molecule in the DFT code, with a search for lower electronic states, 4 runs (11 atoms): 12 to 123 s each on 8 vCPUs (AMD EPYC, Intel Xeon).", "HSE06-D3(BJ) single point of a molecule in the DFT code, with a search for lower electronic states, 4 runs (11 atoms): 26 to 299 s each on 8 vCPUs (AMD EPYC, Intel Xeon).", "ωB97M-V single point of a molecule in the DFT code, with a search for lower electronic states, 2 runs (11 atoms): 90 to 584 s each on 8 vCPUs (AMD EPYC, Intel Xeon).", "rev-vdW-DF2 single point, with a search for lower electronic states, 2 runs (126 atoms): 33 to 46 s each on 16 vCPUs (AMD EPYC).", "RPBE single point, with a search for lower electronic states, 2 runs (126 atoms): 21 to 27 s each on 16 vCPUs (AMD EPYC).", "HSE06-D3(BJ) single point, with a search for lower electronic states (126 atoms): 12 s on one H200.", "ωB97M-V single point, with a search for lower electronic states (126 atoms): 25 s on one H200.", "rev-vdW-DF2 single points on 4 structures in the DFT code, with a search for lower electronic states (137 atoms): 381 s on 16 vCPUs (Intel Xeon).", "RPBE single points on 4 structures in the DFT code, with a search for lower electronic states (137 atoms): 119 s on 16 vCPUs (AMD EPYC).", "HSE06-D3(BJ) single points on 4 structures in the DFT code, with a search for lower electronic states (137 atoms): 61 s on one H100.", "ωB97M-V single points on 4 structures in the DFT code, with a search for lower electronic states (137 atoms): 141 s on one H100.", "r²SCAN+rVV10 force constants by finite differences in the DFT code, 5 runs (126 to 137 atoms): 808 to 3,106 s each on 16 vCPUs (AMD EPYC, Intel Xeon, Intel Xeon 6975P-C).", "r²SCAN+rVV10 force constants by finite differences in the DFT code, 2 runs (11 atoms): 177 to 987 s each on 8 vCPUs (AMD EPYC, Intel Xeon).", "search for bound states with the learned potential PET-MAD and D3(BJ) (137 atoms): 352 s on 16 vCPUs (AMD EPYC).", "search for low forms with the learned potential PET-MAD and D3(BJ) (126 atoms): 1,473 s on 16 vCPUs (AMD EPYC).", "HSE06-D3(BJ) single point, with a search for lower electronic states (126 atoms): 251 s on 16 vCPUs (Intel Xeon).", "ωB97M-V single point, with a search for lower electronic states (126 atoms): 827 s on 16 vCPUs (Intel Xeon).", "r²SCAN+rVV10 relaxation of a molecule in the DFT code, with the learned potential OrbMol-v2 choosing the steps, 2 runs (11 atoms): 19 to 21 s each on 16 vCPUs (AMD EPYC).", "a run of the DFT code that needed more memory, 2 runs (11 atoms): 24 to 52 s each on 8 vCPUs (AMD EPYC).", "ωB97M-V single point of a molecule in the DFT code, with a search for lower electronic states (11 atoms): 19 s on one H100.", "ωB97M-V single point of a molecule in the DFT code, with a search for lower electronic states (11 atoms): 19 s on one H200."]}